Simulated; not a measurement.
{"formula": "Ho2OSeF2", "space_group": "P6_3/m", "property": "Bader charges", "method": {"name": "r²SCAN, with Bader's analysis of the density", "program": "our DFT code", "known_error": "In our tests on ten compounds of lanthanides with 4f in the core, our DFT code's charge on the lanthanide was 0.03 to 0.08 e higher than VASP's, and no other element's differed by more."}, "notes": ["Sites are numbered by element in the order of the structure's list, and are given only where an element's atoms differ by 0.05 e or more.", "A Bader charge is not an oxidation state: in a salt it's usually smaller, and in an alloy it also counts how the atoms share the space.", "Our own script averages the atoms' charges, and gives any maximum of the density on a bond between two like atoms of a non-metal or metalloid to those atoms.", "The remaining notes are on the crystal's structure and ground state.", "Ho is calculated as trivalent, with its 4f electrons held in the core, so their moment and levels are left out. Its PAW file is pslibrary's, regenerated with an added f projector that was set by agreement with VASP.", "The gap in r²SCAN is usually too narrow, but the 4f levels that are left out, above all Pr's and Tb's, can really lie inside a wide gap, and make the real one narrower still."], "structure": {"cell": {"a": 13.227, "c": 3.692}, "sites": [["Ho", "6h", 0.0553, 0.2886, 0.25], ["Ho", "6h", 0.1165, 0.6028, 0.25], ["O", "6h", 0.4265, 0.0143, 0.25], ["Se", "6h", 0.4872, 0.2809, 0.25], ["F", "6h", 0.0662, 0.752, 0.25], ["F", "6h", 0.207, 0.1057, 0.25]], "relaxed_in": "r²SCAN", "starting_structure": "a calculated one from the Materials Project"}, "values": {"mean_charges_e": {"Ho": 2.18, "O": -1.39, "Se": -1.32, "F": -0.82}, "charges_of_unlike_sites_e": {"Ho1": 2.26, "Ho2": 2.09}, "mean_basin_volumes_Å3": {"Ho": 13.3, "O": 11.7, "Se": 28.9, "F": 12.3}}, "ground_state": {"method": "r²SCAN", "program": "our DFT code", "energy_above_hull_meV_per_atom": 0, "magnetic_order_without_4f_moments": "none"}, "run_times": {"this_property": ["Our DFT code, r²SCAN single point with Bader charges (36 atoms, 90 k-points): 29 s on 16 vCPUs (AMD EPYC)."]}}